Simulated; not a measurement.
{"formula": "CrCo4Al5", "space_group": "P4/mmm", "property": "electric field gradients and quadrupole couplings", "method": {"name": "r²SCAN", "program": "dft", "known_error": "In our tests on 74 crystals, none a known magnet or with a U, 83 quadrupole couplings lay typically 10% from the measured ones, but small ones can be far off, and in four salts with nearly degenerate d orbitals Fe's Mössbauer splittings were mostly 1.6 to 3 times too large."}, "notes": ["The gradients are for atoms at rest. Vzz is the tensor's principal value of largest size. A coupling is the size of eQVzz/h, for the isotope's tabulated quadrupole moment Q (Stone, IAEA, INDC(NDS)-0833, 2021). A site's number counts its element's sites in the structure's order.", "The gradients are those of the magnetic state, whose order, uneven filling of the orbitals or slight distortion can give a site a gradient or an asymmetry that the structure's symmetry forbids. Where it makes a site's atoms differ, the largest is given. An NQR line leaves out the hyperfine field of that order, which would split it.", "The remaining notes are on the crystal's structure and ground state.", "r²SCAN puts the magnetic metals Cr, Fe and Co too low in energy beside many of their compounds, so one that has been made can seem unstable, most of all where that element is among its competing phases.", "r²SCAN can give a metal moments that are too large, or that the real one lacks, and can choose the wrong order."], "caution": "Some of these results are doubtful; see the notes after them.", "values": {"sites": {"Cr": {"Vzz_1e21_V_per_m2": 2.77, "asymmetry": 0.0, "isotope": "53Cr", "quadrupole_coupling_size_MHz": 10.0, "highest_NQR_line_MHz": 5.02}, "Co1": {"Vzz_1e21_V_per_m2": 0.92, "asymmetry": 0.0, "isotope": "59Co", "quadrupole_coupling_size_MHz": 9.37, "highest_NQR_line_MHz": 2.01}, "Co2": {"Vzz_1e21_V_per_m2": 1.66, "asymmetry": 0.0, "isotope": "59Co", "quadrupole_coupling_size_MHz": 16.8, "highest_NQR_line_MHz": 3.61}, "Al1": {"Vzz_1e21_V_per_m2": -0.17, "asymmetry": 0.0, "Vzz_axis": "along c", "isotope": "27Al", "quadrupole_coupling_size_MHz": 0.613, "highest_NQR_line_MHz": 0.184}, "Al2": {"Vzz_1e21_V_per_m2": -0.39, "asymmetry": 0.0, "Vzz_axis": "along c", "isotope": "27Al", "quadrupole_coupling_size_MHz": 1.39, "highest_NQR_line_MHz": 0.418}, "Al3": {"Vzz_1e21_V_per_m2": -0.19, "asymmetry": 0.0, "Vzz_axis": "along c", "isotope": "27Al", "quadrupole_coupling_size_MHz": 0.663, "highest_NQR_line_MHz": 0.199}}}, "structure": {"cell": {"a": 2.802, "c": 15.37}, "sites": [["Cr", "1a", 0, 0, 0], ["Co", "2g", 0, 0, 0.2161], ["Co", "2g", 0, 0, 0.4058], ["Al", "1d", 0.5, 0.5, 0.5], ["Al", "2h", 0.5, 0.5, 0.1225], ["Al", "2h", 0.5, 0.5, 0.3114]], "relaxed_in": "r²SCAN", "starting_structure": "a calculated one from the Alexandria database"}, "ground_state": {"method": "r²SCAN", "program": "dft", "energy_above_hull_meV_per_atom": 23, "magnetic_order": "antiferromagnetic"}, "notes_on_the_results": {"notes": ["By Löwdin's projections, Al1's p orbital along the axis of Vzz holds 0.82 electrons, and the two across it 0.80 each on average; Al2's p orbital along the axis of Vzz holds 0.86 electrons, and the two across it 0.79 each on average; Al3's p orbital along the axis of Vzz holds 0.82 electrons, and the two across it 0.79 each on average. These counts move charge from anions to cations, so they compare only between sites with like neighbours, and to about 0.03 electron. In our tests an imbalance of under 0.2 electron followed the gradient poorly.", "At Cr, Co1 and Co2, a coarser mesh of k-points may change the gradient by up to a quarter, or by 0.04 × 10²¹ V/m² where it is small."]}, "run_times": {"this_property": ["r²SCAN single point with electric field gradients, 2 runs (20 atoms, spin-polarised): 30 s (392 k-points) and 35 s (768 k-points) on 16 vCPUs (AMD EPYC).", "r²SCAN single point (20 atoms, 392 k-points, spin-polarised): 37 s on 16 vCPUs (AMD EPYC).", "Together these used 27 vCPU-minutes."]}}